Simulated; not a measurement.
{"formula": "BaAgScSe3", "space_group": "P2_1/m", "property": "point defect", "of": {"defect": "Ag vacancy"}, "method": {"name": "r²SCAN+rVV10 supercell at one k-point, searched from several starting structures in PBEsol, corrected for its size, and set against HSE06's band edges", "program": "VASP 6.6.1, with our DFT code for the band edges and the permittivity, and pydefect 0.10.1 for the correction"}, "notes": ["Charges from +1 to −1 were calculated, in a supercell of 48 atoms whose images lie 10.5 Å apart. There, at one mean-value k-point, away from Γ, VASP relaxed seven defect structures with PBEsol, and then, with r²SCAN+rVV10, the best at each charge that the defect held. A relaxation stops, often at its first step in the second functional, once it is predicted to gain under 4 meV more in the first or 8 meV in the second, and that gain is counted. One that runs out of steps may have up to 50 meV left. The size correction (after Kumagai and Oba) uses a static permittivity of 13.0 to 18.9 by axis.", "The remaining notes are on the crystal's structure and ground state.", "r²SCAN+rVV10 puts Cu's and Ag's filled d levels too high, so such a compound's gap is typically 0.6 to 1.1 eV too narrow, and can close."], "caution": "Some of these results are doubtful; see the notes after them.", "values": {"host_band_gap_eV": 1.41, "stable_charges": [0, -1], "transition_levels": [{"charges": "0/-1", "above_valence_band_eV": 0.03, "below_conduction_band_eV": 1.39, "kind": "shallow acceptor"}], "formation_energy_with_fermi_level_at_valence_band_top_eV": {"0": 0.8, "-1": 0.82}, "formation_energy_with_fermi_level_in_mid_gap_eV": 0.12, "growth_for_these_energies": {"favours_the_defect": "most", "chemical_potentials_from_elements_at_0_K_eV": {"Ag": -0.17}, "in_equilibrium_with": ["solid BaSc₂Se₄ (structure by analogy)", "solid BaSe from the Materials Project", "solid BaSe₃ from the Materials Project"]}, "opposite_growth": {"chemical_potentials_from_elements_at_0_K_eV": {"Ag": 0.0}, "in_equilibrium_with": ["elemental Ag"], "adds_to_formation_energy_eV": 0.17}}, "structure": {"cell": {"a": 8.223, "b": 4.133, "c": 9.457, "beta": 107.6}, "sites": [["Ag", "2e", 0.0871, 0.25, 0.0933], ["Ba", "2e", 0.2249, 0.25, 0.7607], ["Sc", "2e", 0.6813, 0.25, 0.6533], ["Se", "2e", 0.1038, 0.25, 0.3732], ["Se", "2e", 0.544, 0.25, 0.3568], ["Se", "2e", 0.7278, 0.25, 0.9533]], "relaxed_in": "r²SCAN+rVV10", "starting_structure": "a calculated one from the Alexandria database"}, "ground_state": {"method": "r²SCAN+rVV10", "program": "our DFT code", "energy_above_hull_meV_per_atom": 0, "magnetic_order": "none"}, "notes_on_the_results": {"notes": ["Aligned by the mean electrostatic potential, HSE06's valence-band top lies 0.29 eV below r²SCAN+rVV10's, and its conduction-band bottom 0.25 eV above r²SCAN+rVV10's, whose gap is 0.87 eV with the supercell's settings. Unless it is said below, a deep level stays put while those edges move, so its depth changes by that edge's shift.", "The level (0/−1) is shallow: no deeper state of its hole was found by a search that began in PBEsol, and a hydrogen-like model with a calculated band mass of 0.52 free-electron masses binds it by roughly 0.027 eV.", "At a charge of −1, its 4 nearest Se (at first 2.61 to 2.85 Å away) move about 0.05 Å inwards, and its 2 nearest Ag (at first 2.81 Å away) move about 0.15 Å inwards.", "With the Fermi level less than 0.59 eV below the conduction-band bottom its energy is below zero, so it would form until it had pushed the Fermi level back.", "Another form of this crystal is 4 meV per atom lower, so this one may be unstable to a distortion that this supercell can't hold."], "on_the_method": {"known_error": "This sort of defect wasn't checked systematically, but donors' levels deeper than 0.1 eV were 0.4 eV from measured ones on average, and anion vacancies' 0.6 eV; formation energies were 0.5 eV off for Schottky and Frenkel pairs, nearly all in halides, and a like calculation of neutral oxygen vacancies was 0.8 eV off."}}, "run_times": {"this_property": ["Our DFT code, r²SCAN single point, 2 runs (12 atoms): 12 s (36 k-points) and 22 s (120 k-points) on 4 vCPUs (AMD EPYC).", "Our DFT code, r²SCAN single point with band energies (12 atoms, 80 k-points, bands at 141 k-points): 20 s on 16 vCPUs (AMD EPYC).", "Our DFT code, r²SCAN single point with band energies (12 atoms, 80 k-points, bands at 21 k-points): 25 s on 4 vCPUs (AMD EPYC).", "Our DFT code, HSE06 single point with band energies (12 atoms, 48 k-points, bands at 1 k-point): 3.1 min on 16 vCPUs (AMD EPYC).", "Our DFT code, r²SCAN single point with band energies (12 atoms, 70 k-points, bands at 4 k-points): 17 s on 4 vCPUs (AMD EPYC).", "Our DFT code, r²SCAN DFPT Γ-point phonons, permittivity and Born charges with their ground state (12 atoms, 80 k-points, further k-points of its own for the field's response): 2.4 min on 16 vCPUs (AMD EPYC).", "pydefect, finite-size charge corrections, 7 runs: 2 to 3 s each on 4 vCPUs (AMD EPYC), summing to 15 s.", "Its runs, timed or not, include those on the perfect crystal, and any on an element, but not those behind its hull of competing phases."]}}